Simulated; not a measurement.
{"formula": "LaMgAg4In2", "space_group": "R-3m", "property": "Bader charges", "method": {"name": "r²SCAN, with Bader's analysis of the density", "program": "our DFT code", "known_error": "In our tests on over 100 crystals, our DFT code's and VASP's mean charges of an element differed by 0.01 e in the median, and by about 0.3 e at most, in perchlorates, where our DFT code's match a calculation with all the electrons."}, "notes": ["Sites are numbered by element in the order of the structure's list, and are given only where an element's atoms differ by 0.05 e or more.", "A Bader charge is not an oxidation state: in a salt it's usually smaller, and in an alloy it also counts how the atoms share the space.", "Our own script averages the atoms' charges, and gives any maximum of the density on a bond between two like atoms of a non-metal or metalloid to those atoms.", "Electrons between the atoms, as in an electride, count as an atom's unless the density has a maximum there."], "structure": {"cell": {"a": 4.715, "c": 27.019}, "sites": [["La", "3a", 0, 0, 0], ["Mg", "3b", 0, 0, 0.5], ["Ag", "6c", 0, 0, 0.1348], ["Ag", "6c", 0, 0, 0.3988], ["In", "6c", 0, 0, 0.246]], "relaxed_in": "r²SCAN", "starting_structure": "a calculated one from the Alexandria database"}, "values": {"mean_charges_e": {"La": 1.52, "Mg": 1.56, "Ag": -0.78, "In": 0.02}, "charges_of_unlike_sites_e": {"Ag1": -0.71, "Ag2": -0.85}, "mean_basin_volumes_Å3": {"La": 23.9, "Mg": 6.3, "Ag": 24.3, "In": 23.0}}, "ground_state": {"method": "r²SCAN", "program": "our DFT code", "energy_above_hull_meV_per_atom": 63, "magnetic_order": "none"}, "run_times": {"this_property": ["Our DFT code, r²SCAN single point with Bader charges (8 atoms, 578 k-points): 19 s on 4 vCPUs (AMD EPYC)."]}}